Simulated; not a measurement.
{"molecule": "SnCl(OH)3", "what": "The cross section and rate for the ionisation of chlorotrihydroxotin by electrons, with its polarisability, in the gas", "formula": "H3ClO3Sn", "ligands": {"OH": "hydroxo"}, "about": "Each species is calculated as one molecule in vacuum, in its lowest form found. Molecules are chosen to fill series, and some have never been made.", "series": ["The ions of MCl(OH)3, in the gas", "The ions of Sn(OH)3X, in the gas", "The ions of SnClX3, in the gas", "The ions of SnCl₄₋ₙ(OH)ₙ, in the gas", "The ions of SnCl(OH)ₙ, in the gas"], "method": {"structure": "The lowest form found of the neutral, a singlet, from starts that the learned potential OrbMol-v2 proposed. It was relaxed in ωB97X-D3(BJ), in PySCF.", "cross_section": "The binary-encounter-Bethe (BEB) model of Kim and Rudd (Phys. Rev. A 50, 3954), a formula with no fitted constant, on the binding and kinetic energies of Hartree–Fock orbitals from PySCF 2.15.1. Those are in def2-TZVP. The level with the largest share (76%) of the orbital that ωB97X-D3(BJ)'s ion lacks is moved to ωB97M-V's vertical ionisation energy, as is any that lies above that, and the others keep Hartree–Fock's energies, which are often too deep. The rates depend strongly on those levels, so they're rougher than the peak. It's the total over all the ions that a collision gives, but leaves out excitation followed by autoionisation. Orbitals of like energies are listed together. Atoms beyond Ne have that basis uncontracted, and SBKJC core potentials, after Huo and Kim (Chem. Phys. Lett. 319, 576). Ionisation from those cores is left out.", "on_G₀W₀'s_levels": "The same sum, on ωB97X-D3(BJ)'s orbitals in that basis, with their binding energies from PySCF's G₀W₀ (density-fitted, by analytic continuation), and with no level moved. Each estimates a band of the photoelectron spectrum, without spin–orbit coupling, though beyond about 20 eV a real band often breaks up into satellites. Levels that DFT puts deeper than 40 eV only keep DFT's energies, and are marked so. A level's make-up is Löwdin's, in the free atoms' orbitals.", "dipole_and_polarisability": "ωB97M-V without its VV10 term, in PySCF, with all electrons in x2c-TZVPPall and diffuse functions. The polarisability is the electronic part alone, from the dipole in small static fields."}, "checks_against_measurements": ["On 13 measured peak cross sections of main-group molecules (etchants, CO2 and halides of Si, Ga, Ge and Sn), BEB on Hartree–Fock's levels is off by a mean of 1.54 Å² (20.6%), and it misses the limits that were set beforehand (20% in values, 50% in their differences, and 85% of those with the right sign). Its mean signed error is -9.8%, and its largest is 3.71 Å². Its differences between related molecules are 38% off, and 10 of the 11 that are clearly not zero have the right sign. On those 13, BEB on G₀W₀'s levels is off by 22.7%, and misses the limits too. On 7 more (alcohols, oxides of nitrogen and C2H2), which are too few to judge, the two are off by 12.5% and 20.6%, or 16.1% and 19.5% with a rough value for SiMe4.", "The rates, and the cross sections away from the peak, aren't checked.", "On 240 measured photoelectron bands up to 20 eV, of 50 small closed-shell molecules with no metal (matched in order), G₀W₀ is off by a mean of 0.24 eV (1.6%) and at most 1.0 eV, which passes the limit of 3% that was set beforehand. On 58 measured first bands of closed shells, many with heavy atoms, G₀W₀ is off by a mean of 0.15 eV (1.3%) and at most 0.5 eV, which passes the limit of 3% that was set beforehand. Radicals' aren't checked.", "On 16 measured polarisabilities (of hydrides, halides, three metallocenes and OsO4), ωB97M-V is off by a mean of 0.31 Å³ (3.6%), which passes the limit of 6% that was set beforehand, as do its trends. It had no case like this one, so this counts as unchecked."], "vertical_ionisation_energy_eV": {"ωB97M-V": 11.86, "PBE0-D3(BJ)": 11.31, "r²SCAN-D4": 10.82, "B2GP-PLYP-D3(BJ)": 11.98, "CCSD(T)": 11.99}, "Hartree–Fock_orbitals_[binding_eV,kinetic_eV,electrons]": [[13.1, 27.0, 4], [13.6, 47.4, 2], [13.8, 60.6, 2, "moved to the ionisation energy"], [14.1, 56.9, 2], [14.7, 51.0, 4], [15.0, 51.0, 2], [16.5, 44.3, 2], [18.4, 50.0, 4], [20.1, 39.1, 2], [29.8, 14.5, 2], [36.0, 71.6, 6], [559.8, 794.5, 6]], "BEB_cross_section_Å²": {"12 eV": 0.00766, "15 eV": 0.608, "20 eV": 2.81, "30 eV": 6.4, "50 eV": 9.71, "70 eV": 10.7, "100 eV": 10.8, "200 eV": 8.96, "500 eV": 5.45, "1000 eV": 3.35}, "its_peak": {"eV": 86, "Å²": 10.9}, "BEB_rate_coefficient_for_Maxwellian_electrons_m³_per_s": {"kT = 2 eV": {"value": 8.8e-17, "with_the_methods'_highest_and_lowest_ionisation_energies": [8.7e-17, 1.1e-16]}, "kT = 3 eV": {"value": 1.1e-15, "with_the_methods'_highest_and_lowest_ionisation_energies": [1.1e-15, 1.2e-15]}, "kT = 5 eV": {"value": 9.6e-15, "with_the_methods'_highest_and_lowest_ionisation_energies": [9.5e-15, 1e-14]}, "kT = 10 eV": {"value": 6.1e-14, "with_the_methods'_highest_and_lowest_ionisation_energies": [6.1e-14, 6.4e-14]}}, "on_G₀W₀'s_levels": {"G₀W₀_levels_[binding_eV,kinetic_eV,electrons,make-up]": [[12.2, 54.8, 4, "80% O 2p"], [12.3, 41.2, 4, "53% Cl 3p, 46% O 2p"], [12.5, 45.9, 2, "65% O 2p, 35% Cl 3p"], [13.5, 49.3, 6, "70% O 2p"], [15.2, 39.5, 2, "40% O 2p, 34% Cl 3p"], [17.1, 51.1, 4, "72% O 2p"], [18.7, 37.6, 2, "58% O 2p, 23% Sn 5s"], [25.3, 14.8, 2, "86% Cl 3s"], [31.1, 71.8, 6, "74% O 2s"], [523.3, 793.9, 6, "100% O 1s", "DFT's"]], "BEB_cross_section_Å²": {"15 eV": 1.11, "20 eV": 3.71, "30 eV": 7.62, "50 eV": 11.2, "70 eV": 12.2, "100 eV": 12.2, "200 eV": 10.0, "500 eV": 6.04, "1000 eV": 3.7}, "its_peak": {"eV": 82, "Å²": 12.3}, "BEB_rate_coefficient_for_Maxwellian_electrons_m³_per_s": {"kT = 2 eV": 1.4e-16, "kT = 3 eV": 1.6e-15, "kT = 5 eV": 1.3e-14, "kT = 10 eV": 7.5e-14}, "agreement": "Its first level, at 12.13 eV, is 2% above ωB97M-V's vertical ionisation energy. Its peak is 13% above that on Hartree–Fock's levels, and its rate at kT = 3 eV is 43% above theirs."}, "in_ωB97M-V": {"dipole_moment_D": 1.27, "mean_polarisability_Å³": 9.32}, "atoms_in_ωB97X-D3(BJ)_Å": "Sn 0.000 0.000 0.000; Cl 0.425 -1.942 -1.142; O 1.597 0.514 0.958; H 1.849 1.426 0.781; O -0.438 1.497 -1.148; H -1.382 1.595 -1.305; O -1.516 -0.335 1.160; H -1.696 -1.271 1.288", "run_times": ["ωB97X-D3(BJ) relaxations of a neutral species, with its vibrations, and its single points in four functionals and with spin–orbit coupling, and its ions at that structure, its Hartree–Fock orbitals and its dipole in small fields, in PySCF (8 atoms): 716 s on 4 vCPUs (AMD EPYC).", "ωB97X-D3(BJ) single points of a neutral and its cation, with the neutral's Hartree–Fock orbitals and G0W0 levels, in PySCF (8 atoms): 96 s on 4 vCPUs (Intel Xeon)."]}